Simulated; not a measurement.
{"formula": "Sr6YSc(BO3)6", "space_group": "R-3", "property": "lattice thermal conductivity", "of": {"temperature_K": 600}, "method": {"name": "the phonons' Boltzmann equation with three-phonon, four-phonon and isotope scattering, and wave-like tunnelling between branches, on forces from r²SCAN", "program": "The DFT code, phono3py 4.13 and FourPhonon 1.3, with our own scripts for the force constants", "known_error": "In our test of r²SCAN near 300 K on 7 crystals with such strongly damped phonons, it was typically a factor of 1.4 from the measured value, and mostly too low."}, "notes": ["The conductivity is a mean over directions, for the perfect lattice as it is at 0 K, whether or not that survives to this temperature.", "The force constants were fitted to the forces in 48 randomly displaced supercells, with Born charges found by perturbation theory with r²SCAN.", "The strongest bonds set the cubic forces' share, which says little of a loosely held atom.", "The carriers' medians are weighted by the heat that each mode carries, and that of the free path needn't be the product of the other two. These medians follow whichever modes still carry the heat, so more scattering can raise them.", "Branches are counted from the lowest at each wavevector.", "The phonons' mesh has 135 wavevectors, and a listed mode's share of the heat is that of all its equivalent wavevectors together. The modes nearest Γ also stand for the longer waves that the mesh misses, so their shares, and those of the lowest frequencies, depend on the mesh. The four-phonon rates are sampled at random, so the lifetime and share of a mode that is scattered mostly that way can be far off.", "Tunnelling between branches is in the conductivity, and is left out of the shares of the heat and of the medians.", "The grains' walls are taken to scatter every phonon. The values by axis within one grain have the bulk crystal's tunnelling.", "An element's sites are numbered in the order in which the structure lists them.", "Wavevectors q are in the reciprocal axes of the conventional cell.", "The remaining notes are on the crystal's structure and ground state.", "The gap in r²SCAN is typically 20 to 30% too narrow, by our tests."], "caution": "Some of these results are doubtful; see the notes after them.", "structure": {"cell": {"a": 12.253, "c": 9.268}, "sites": [["Sr", "18f", 0.0428, 0.4697, 0.3093], ["Y", "3a", 0, 0, 0], ["Sc", "3b", 0, 0, 0.5], ["B", "18f", 0.0574, 0.1968, 0.2385], ["O", "18f", 0.0022, 0.2626, 0.1901], ["O", "18f", 0.0381, 0.8739, 0.147], ["O", "18f", 0.0499, 0.1641, 0.3829]], "relaxed_in": "r²SCAN", "starting_structure": "a measured one from the Crystallography Open Database"}, "values": {"conductivity_W_per_m_K": 1.1, "conductivity_by_axis_W_per_m_K": {"a": 1.1, "b": 1.1, "c": 1.2}, "isotopically_pure_conductivity_W_per_m_K": 1.1, "conductivity_in_100_nm_grains_W_per_m_K": 1.1, "conductivity_by_axis_within_one_100_nm_grain_W_per_m_K": {"a": 1.0, "b": 1.0, "c": 1.2}, "frequency_below_which_heat_is_carried_in_100_nm_grains_cm-1": {"50%": 54, "90%": 263}, "percent_of_heat_by_the_lowest_three_branches_in_100_nm_grains": 73, "lattice_thermal_diffusivity_mm2_per_s": 0.39, "isochoric_heat_capacity_MJ_per_m3_K": 2.86, "heat_carriers": {"median_free_path_nm": 6.5, "median_speed_km_per_s": 2.9, "median_lifetime_ps": 1.9, "percent_of_heat_capacity_that_carries_half_the_heat": 0.45}, "frequency_below_which_heat_is_carried_cm-1": {"50%": 53, "90%": 250}, "percent_of_heat_by_frequency_cm-1": {"0 to 50": 45, "50 to 100": 32, "100 to 150": 7, "150 to 200": 3, "200 to 250": 3, "250 to 300": 2, "300 to 350": 1, "350 to 400": 2, "over 400": 4}, "percent_of_heat_by_branch": {"1": 32, "2": 31, "3": 12, "4": 1, "5": 1, "6": 0, "7 to 96": 23}, "modes_that_carry_the_most_heat": [{"branch": 1, "at": "q = (1/3, 0, 0)", "equivalent_wavevectors": 6, "frequency_cm-1": 31, "speed_km_per_s": 2.9, "lifetime_ps": 5.5, "percent_of_heat": 7.8}, {"branch": 2, "at": "q = (1/3, 0, 0)", "equivalent_wavevectors": 6, "frequency_cm-1": 37, "speed_km_per_s": 3.4, "lifetime_ps": 3.6, "percent_of_heat": 7.0}, {"branch": 2, "at": "q = (0, 1/3, 1/5)", "equivalent_wavevectors": 6, "frequency_cm-1": 42, "speed_km_per_s": 3.0, "lifetime_ps": 4.6, "percent_of_heat": 5.6}, {"branch": 1, "at": "q = (0, 1/3, 1/5)", "equivalent_wavevectors": 6, "frequency_cm-1": 38, "speed_km_per_s": 3.0, "lifetime_ps": 4.8, "percent_of_heat": 5.6}, {"branch": 3, "at": "q = (1/3, 0, 0)", "equivalent_wavevectors": 6, "frequency_cm-1": 55, "speed_km_per_s": 4.5, "lifetime_ps": 1.6, "percent_of_heat": 5.4}, {"branch": 2, "at": "q = (1/3, 0, 1/5)", "equivalent_wavevectors": 6, "frequency_cm-1": 43, "speed_km_per_s": 3.1, "lifetime_ps": 3.5, "percent_of_heat": 4.5}, {"branch": 1, "at": "q = (1/3, 0, 1/5)", "equivalent_wavevectors": 6, "frequency_cm-1": 41, "speed_km_per_s": 3.2, "lifetime_ps": 2.9, "percent_of_heat": 4.1}, {"branch": 2, "at": "q = (0, 0, 1/5)", "equivalent_wavevectors": 2, "frequency_cm-1": 24, "speed_km_per_s": 3.3, "lifetime_ps": 7.9, "percent_of_heat": 3.2}], "heat_capacity_weighted_anharmonic_linewidth_percent_of_frequency": 6.8, "that_linewidth_without_four_phonon_scattering_percent": 4.1, "cubic_forces_at_classical_thermal_displacements_percent_of_harmonic": 19, "four_phonon_percent_of_heat_carrying_phonons_scattering": 23, "tunnelling_percent_of_conductivity": 50}, "ground_state": {"method": "r²SCAN", "program": "dft", "energy_above_hull_meV_per_atom": 0, "magnetic_order": "none"}, "notes_on_the_results": {"notes": ["The conductivity would be 17% higher without four-phonon scattering, and unchanged in the relaxation-time approximation.", "Our own correction for the longest sound waves, which phono3py's mesh samples poorly, gives 10% of the conductivity.", "Tunnelling isn't calculated again for the mean values without four-phonon scattering, with one isotope of each element and in grains, but is held at 0.56 W/(m K).", "By the fitted force constants, the lowest optical mode at Γ is 85 cm⁻¹, moving the atoms mostly perpendicular to c, with 72% of its kinetic energy on Sr and 26% on O (18% on O1); and the lowest mode of the waves that double the cell, at q = (1/2, 0, 1/2), is 63 cm⁻¹, with 71% of its kinetic energy on Sr and 20% on O (10% on O3).", "At 600 K its phonons are strongly damped. Heat then also shifts their frequencies, which is left out, and can change the value by a third or more.", "A separate calculation of its harmonic spectrum, by frozen waves, found no imaginary mode at its own wavevectors."]}, "run_times": {"this_property": ["Drawing of randomly displaced supercells: 4 s on 4 vCPUs (AMD EPYC).", "r²SCAN single point, 50 runs: from 10 s (96 atoms, 4 k-points) to 62 s (160 atoms, 2×2×2 k-mesh) on 16 vCPUs, summing to 18 min.", "r²SCAN single point, 2 runs (96 atoms, 2 k-points): 22 to 24 s each on 4 vCPUs (AMD EPYC).", "r²SCAN DFPT permittivity and Born charges with their ground state (32 atoms, 3×3×3 k-mesh, further k-points of its own for the field's response): 16 s on 16 vCPUs (AMD EPYC).", "phono3py and FourPhonon, phonon Boltzmann transport with three-phonon scattering and randomly sampled four-phonon processes, after a fit of force constants to given forces (32 atoms, 135 three-phonon q-points): 4.7 min on 16 vCPUs (AMD EPYC).", "Together these used 6.3 vCPU-hours."]}}